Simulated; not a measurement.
{"formula": "GdAl2", "space_group": "Fd-3m", "property": "magnetic moments under pressure", "method": {"name": "r²SCAN, from cells of slightly less and more volume with the shape and atoms relaxed, at 0 K", "program": "dft", "known_error": "In our tests of r²SCAN on three strongly magnetic metals, the net moment's fall with pressure was within 12% of the measured one in two of them, but three times too small in YFe₂, and in 29 crystals whose d ln m/d ln V was 1 or more, another meta-GGA found no magnetic order in half, and typically differed by a factor of two in the rest."}, "notes": ["The remaining notes are on the crystal's structure and ground state.", "r²SCAN can choose the wrong magnetic order in a metal."], "values": {"log_moment_slope_with_log_volume": 0.09, "hydrostatic_bulk_modulus_GPa": 81.5}, "measured": ["Measured: bulk modulus 80 GPa.", "Measured: bulk modulus 78 GPa."], "structure": {"origin_choice": 2, "cell": {"a": 7.889}, "sites": [["Gd", "8a", 0.125, 0.125, 0.125], ["Al", "16d", 0.5, 0.5, 0.5]], "relaxed_in": "r²SCAN", "starting_structure": "a calculated one from the Materials Project"}, "ground_state": {"method": "r²SCAN", "program": "dft", "energy_above_hull_meV_per_atom": 0, "magnetic_order": "ferromagnetic"}, "notes_on_the_results": {"notes": ["With 2% less and more volume (steps of 0.02 in ln V), and the shape and atoms relaxed, in the same magnetic order, the pressure changes by +1.69 and −1.57 GPa, which is a bulk modulus of 81.5 GPa.", "The integral of the spin density's size, which is 2.60 μB per atom, changes by −0.17% when squeezed and by +0.18% when stretched, so d ln m/d ln V is 0.09. The net moment changes by −0.003 and +0.003 μB per formula unit."]}, "run_times": {"this_property": ["r²SCAN relaxation in a fixed cell, 3 runs (6 atoms, 9×9×9 k-mesh, spin-polarised, 1 step): 7 to 9 s each on 16 vCPUs (AMD EPYC), summing to 24 s."]}}